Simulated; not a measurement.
{"formula": "Zr2O", "space_group": "P-3m1", "property": "plasma frequency and Fermi velocity", "method": {"name": "r²SCAN", "program": "The DFT code and BoltzTraP2 26.3.1", "known_error": "In our tests on 28 metals, its plasma frequencies missed the measured ones by 13% in the median and were mostly too high, most of all in the magnets Fe and FeSn, at 1.7 and 2.6 times the measured."}, "notes": ["BoltzTraP2 interpolated the bands from 506 irreducible k-points. The sums over the Fermi surface are at 300 K, without spin–orbit coupling. The plasma frequency is Drude's, unscreened. All electrons are taken to have one mean free path λ, which isn't calculated. Correlations that make electrons heavier are left out."], "values": {"plasma_frequency_eV": 4.22, "rms_fermi_velocity_1e5_m_per_s": 6.32, "resistivity_times_mean_free_path_1e-16_ohm_m2": 17.8, "lowest_plasma_frequency_eV": 3.42, "highest_plasma_frequency_eV": 5.49, "resistivity_times_mean_free_path_along_best_axis_1e-16_ohm_m2": 11.3, "resistivity_times_mean_free_path_along_worst_axis_1e-16_ohm_m2": 24.9}, "structure": {"cell": {"a": 3.275, "c": 5.195}, "sites": [["Zr", "2d", "1/3", "2/3", 0.2584], ["O", "1a", 0, 0, 0]], "relaxed_in": "r²SCAN", "starting_structure": "a calculated one from the Alexandria database"}, "ground_state": {"method": "r²SCAN", "program": "dft", "energy_above_hull_meV_per_atom": 73, "magnetic_order": "none"}, "notes_on_the_results": {"notes": ["The plasma frequency is 3.42 eV in the ab plane and 5.49 along c, with a root mean square of 4.22. On their own k-mesh, these sums have 0.28 states per eV and atom at the Fermi level.", "The resistivity times λ is 24.9 × 10⁻¹⁶ Ω m² in the ab plane and 11.3 along c, with a harmonic mean of 17.8.", "The remaining notes are on the crystal's structure and ground state.", "The crystal lies 73 meV per atom above another structure of this formula, one from OQMD in space group P-31m."]}, "run_times": {"this_property": ["r²SCAN single point with band energies, 3 runs (3 atoms, 1,125 k-points): from 9 s (bands at 173 k-points) to 25 s (bands at 320 k-points) on 4 vCPUs (Intel Xeon), summing to 44 s.", "BoltzTraP2, band interpolation and Boltzmann transport, 2 runs (3 atoms, 2 bands): 7 s (173 irreducible k-points) and 10 s (506 irreducible k-points) on 4 vCPUs (Intel Xeon).", "Together these used 4.1 vCPU-minutes."]}}